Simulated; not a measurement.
{"material": "amorphous SiO₂/largely crystalline HfO₂ with an oxide layer of 75% B and 25% Li", "family": "dipole layers between amorphous silica and largely crystalline hafnia", "design": {"dopant": "Li", "codopant": "B", "share": 75}, "added_cations_1e14_per_cm2": {"B": 5.44, "Li": 1.81}, "method": "Learned potentials made this structure. NEP89 quenched the two films, and PET-MAD relaxed them, and then, with every mass set to 25 u, melted the middle of the stack at 5000 K, held it at 3200 K for 4.5 ps, cooled it to 1400 K in 9 ps and then to 100 K, and relaxed it. r²SCAN at 500 eV (PAW, Γ point, dipole correction) then relaxed it for up to 12 steps, towards 0.12 eV/Å. Atoms tagged 0 stayed where the potentials put them, and those tagged 2 moved as one body. The undoped stacks' and crystalline oxides' values were calculated beforehand in the DFT code, with the same PAW files. A threshold shift is the vacuum step of a blank, which is the same stack with a layer of HfO₂, less this stack's.", "check_against_measurements": "This method missed its check: for six elements, differences between mean shifts were 0.32 V off, where 0.25 was allowed and predicting no change gives 0.44. That supports a large change's direction, and not its size. The other quantities are unchecked. No measured shift was compared for B. No measured shift was compared for Li.", "limits": "There is no silicon channel, gate metal or fixed charge, and the layer was put at the interface by hand. The potentials have no explicit long-range electrostatics. PET-MAD's energies favour large dipoles more than r²SCAN's do, so it probably exaggerates differences between layers. The slab's free faces can set its gap. The melt's height is fixed by an assumed volume for each oxide, which the added thickness mostly repeats.", "note": "This is one small glass. Its step scatters from glass to glass by 0.6 to 1.2 V, depending on the layer, so only the mean of many is a prediction. A state's shares are as the DFT code divides it among the atoms, and another division would give other shares.", "zero_of_the_shifts": "The blank only adds HfO₂ to HfO₂, which should shift nothing, yet its vacuum step lies 0.26 ± 0.05 V from that of the stack with no layer, for an unknown cause. So the zero of these shifts is unsure by about that much, and those from the blank were mostly more negative than the measured ones.", "threshold_shift_of_all_cells_V": {"mean": -0.619, "standard_error": 0.096, "cells": 128, "mean_from_the_stack_with_no_layer": -0.355}, "r2SCAN": {"vacuum_step_hafnia_less_silica_eV": -1.988, "slab_gap_eV": 3.147, "highest_filled_state_shares": {"O": 0.93, "Si": 0.05, "Hf": 0.0, "B": 0.0, "Li": 0.01}, "lowest_empty_state_shares": {"O": 0.4, "Si": 0.0, "Hf": 0.6, "B": 0.0, "Li": 0.0}, "threshold_shift_V": 1.022, "largest_force_left_eV_per_angstrom": 0.59, "dopants": {"B": {"effective_coordination_number": 2.92, "oxygen_bond_angstrom": 1.374, "share_of_its_oxygens_on_Si": 0.35, "share_of_its_oxygens_on_Hf": 0.71}, "Li": {"effective_coordination_number": 3.29, "oxygen_bond_angstrom": 1.952, "share_of_its_oxygens_on_Si": 0.29, "share_of_its_oxygens_on_Hf": 0.71}}, "Si_O_Si_bridges": 43, "oxygens_on_one_Si": 11, "O_O_bonds": 0}, "HSE06_on_that_structure": {"vacuum_step_hafnia_less_silica_eV": -2.097, "slab_gap_eV": 4.263}, "structure_from_the_learned_potentials": {"cell_angstrom": [10.5, 10.5, 28.0], "elements": "O Si Si Si O O O Si O O O O O O O Si O O Si Si O O Si O O Si O O Si O Si O Si O Si O O O Si O O O O O Si Si O O O Si O O O O Si O O Si O O O O O Si O Si O Si Si Si O O O O Hf O O O Hf Hf O Hf O Hf Hf O O Hf O O O O Hf O O O O Hf Hf O O O Hf O O Hf O O O O Hf O Hf Hf O O Hf Hf Hf O O O O O O O O O Hf O O Hf Hf Hf Hf O O O O Hf O O O O B Li B O O O O O B Li O O B O O B B O", "tags": "000101011001010100111011011100010111100000010000100101010111101011000101121212111112222212121112122222221121222112121211212212111121221211222111111111111111111111", "positions_angstrom": [[7.743, 0.365, 5.497], [9.655, 6.299, 8.115], [7.18, 1.645, 6.372], [8.28, 6.427, 10.857], [1.966, 5.513, 5.699], [2.597, 3.984, 9.586], [10.245, 7.582, 7.33], [1.896, 9.079, 10.224], [0.765, 10.21, 10.576], [6.762, 8.245, 5.302], [7.498, 1.3, 7.95], [0.897, 2.454, 10.868], [8.402, 5.485, 7.465], [5.571, 9.518, 11.481], [0.429, 5.288, 8.037], [0.694, 10.433, 14.41], [3.124, 0.401, 6.723], [3.268, 7.054, 7.461], [1.195, 7.887, 12.652], [1.98, 3.674, 11.052], [7.057, 5.528, 10.325], [9.973, 4.476, 5.745], [5.515, 5.413, 10.769], [5.196, 6.209, 12.132], [5.882, 6.712, 7.29], [10.434, 5.259, 12.753], [7.664, 7.838, 11.389], [7.489, 10.108, 9.972], [1.796, 0.036, 7.593], [5.55, 1.588, 6.172], [4.544, 6.226, 8.048], [1.26, 7.778, 11.014], [3.195, 3.532, 8.14], [9.28, 6.716, 9.616], [0.555, 2.942, 14.832], [0.366, 3.245, 16.465], [10.379, 4.121, 13.926], [1.057, 1.199, 8.488], [6.973, 10.341, 8.499], [4.412, 6.795, 5.163], [4.245, 4.676, 7.665], [9.366, 8.758, 5.311], [4.045, 2.17, 8.248], [3.246, 3.221, 11.964], [7.913, 9.271, 5.891], [8.308, 4.665, 6.068], [7.144, 5.593, 5.264], [2.264, 9.379, 8.638], [3.829, 10.235, 13.139], [2.872, 6.86, 5.883], [5.365, 10.351, 8.141], [4.66, 6.277, 9.653], [7.734, 9.245, 7.54], [3.333, 9.106, 11.034], [6.051, 6.814, 5.678], [0.122, 1.472, 14.266], [7.751, 3.126, 6.042], [7.271, 9.461, 11.442], [0.947, 9.405, 13.142], [2.661, 7.353, 13.306], [0.067, 8.795, 17.003], [1.903, 3.441, 7.128], [9.035, 5.482, 11.961], [0.908, 4.65, 6.604], [1.151, 4.874, 11.738], [4.126, 0.179, 11.558], [0.64, 10.018, 6.622], [0.274, 8.526, 6.131], [4.538, 0.976, 7.29], [1.393, 1.128, 10.111], [1.712, 7.989, 5.493], [5.004, 1.596, 11.649], [5.255, 3.82, 10.872], [2.168, 6.027, 21.016], [9.779, 2.829, 18.35], [10.142, 2.532, 20.809], [6.008, 7.883, 19.17], [2.169, 9.528, 21.019], [4.504, 2.699, 18.757], [4.769, 6.008, 18.704], [2.976, 0.917, 10.52], [9.903, 6.086, 18.782], [8.025, 9.714, 17.482], [3.635, 9.526, 22.416], [6.299, 0.783, 21.314], [7.414, 2.534, 21.017], [4.887, 6.032, 20.832], [6.299, 7.781, 21.315], [8.991, 0.98, 18.864], [4.93, 0.78, 22.789], [3.393, 0.907, 19.042], [7.745, 4.283, 22.833], [9.692, 9.504, 18.731], [5.903, 4.193, 19.189], [5.62, 2.501, 16.999], [7.412, 9.533, 21.019], [9.837, 9.688, 15.008], [3.635, 2.526, 22.416], [8.892, 2.531, 22.397], [10.184, 7.782, 22.764], [7.744, 0.784, 22.832], [10.14, 6.031, 20.809], [3.634, 6.026, 22.414], [4.886, 9.532, 20.833], [6.213, 6.059, 17.269], [4.025, 9.786, 15.114], [2.487, 7.776, 22.833], [2.665, 9.764, 17.696], [2.487, 4.276, 22.832], [4.93, 7.778, 22.79], [1.055, 0.777, 21.297], [0.804, 4.24, 18.985], [2.017, 7.747, 17.558], [1.055, 4.276, 21.294], [4.196, 1.699, 15.173], [2.486, 0.776, 22.837], [4.534, 8.003, 12.514], [8.892, 6.03, 22.397], [2.013, 4.591, 17.252], [3.397, 4.317, 18.864], [10.185, 4.278, 22.765], [8.63, 7.623, 18.668], [10.182, 0.781, 22.765], [4.93, 4.28, 22.79], [2.75, 8.023, 15.568], [4.888, 2.533, 20.833], [5.982, 0.788, 19.1], [5.264, 9.044, 16.956], [4.546, 9.448, 18.788], [0.999, 0.509, 18.966], [2.17, 2.525, 21.018], [7.037, 7.863, 17.273], [1.054, 7.778, 21.294], [8.891, 9.531, 22.397], [7.286, 1.036, 17.561], [7.414, 6.032, 21.018], [0.667, 6.174, 17.236], [8.3, 2.608, 17.026], [7.745, 7.781, 22.831], [6.299, 4.282, 21.315], [10.14, 9.531, 20.809], [3.468, 7.779, 19.056], [3.036, 2.773, 16.914], [8.576, 7.879, 15.836], [9.648, 8.715, 15.957], [7.134, 4.292, 17.634], [2.574, 6.883, 14.762], [8.744, 4.502, 18.661], [5.16, 8.35, 14.292], [2.076, 0.023, 15.213], [7.915, 10.125, 12.677], [0.196, 6.794, 13.29], [3.083, 2.448, 15.588], [8.138, 9.306, 14.19], [2.197, 2.915, 14.69], [6.142, 0.61, 15.742], [5.359, 1.679, 15.926], [2.273, 5.663, 15.092], [0.723, 7.869, 19.23], [4.5, 2.861, 11.498], [2.267, 0.289, 18.535], [3.29, 6.146, 17.316]]}, "structure_after_r2SCAN": {"cell_angstrom": [10.5, 10.5, 28.0], "elements": "O Si Si Si O O O Si O O O O O O O Si O O Si Si O O Si O O Si O O Si O Si O Si O Si O O O Si O O O O O Si Si O O O Si O O O O Si O O Si O O O O O Si O Si O Si Si Si O O O O Hf O O O Hf Hf O Hf O Hf Hf O O Hf O O O O Hf O O O O Hf Hf O O O Hf O O Hf O O O O Hf O Hf Hf O O Hf Hf Hf O O O O O O O O O Hf O O Hf Hf Hf Hf O O O O Hf O O O O B Li B O O O O O B Li O O B O O B B O", "tags": "000101011001010100111011011100010111100000010000100101010111101011000101121212111112222212121112122222221121222112121211212212111121221211222111111111111111111111", "positions_angstrom": [[7.743, 0.365, 5.497], [9.655, 6.299, 8.115], [7.18, 1.645, 6.372], [8.251, 6.548, 10.846], [1.966, 5.513, 5.699], [2.599, 4.001, 9.578], [10.245, 7.582, 7.33], [1.884, 9.128, 10.214], [0.77, 10.27, 10.576], [6.762, 8.245, 5.302], [7.498, 1.3, 7.95], [0.893, 2.503, 10.869], [8.402, 5.485, 7.465], [5.539, 9.607, 11.568], [0.429, 5.288, 8.037], [0.435, 10.611, 14.29], [3.124, 0.401, 6.723], [3.268, 7.054, 7.461], [1.07, 8.008, 12.604], [1.964, 3.733, 11.04], [7.0, 5.687, 10.325], [9.973, 4.476, 5.745], [5.477, 5.516, 10.793], [5.149, 6.311, 12.159], [5.882, 6.712, 7.29], [10.394, 5.361, 12.681], [7.694, 7.956, 11.454], [7.446, 10.106, 9.971], [1.796, 0.036, 7.593], [5.55, 1.588, 6.172], [4.544, 6.226, 8.048], [1.204, 7.848, 10.984], [3.195, 3.532, 8.14], [9.253, 6.781, 9.595], [0.494, 3.098, 14.786], [0.337, 3.488, 16.404], [10.34, 4.277, 13.887], [1.057, 1.199, 8.488], [6.973, 10.341, 8.499], [4.412, 6.795, 5.163], [4.245, 4.676, 7.665], [9.366, 8.758, 5.311], [4.045, 2.17, 8.248], [3.227, 3.302, 11.966], [7.913, 9.271, 5.891], [8.308, 4.665, 6.068], [7.144, 5.593, 5.264], [2.264, 9.379, 8.638], [3.672, 10.407, 13.106], [2.872, 6.86, 5.883], [5.365, 10.351, 8.141], [4.604, 6.317, 9.656], [7.734, 9.245, 7.54], [3.31, 9.164, 11.038], [6.051, 6.814, 5.678], [-0.077, 1.683, 14.191], [7.751, 3.126, 6.042], [7.25, 9.568, 11.48], [0.755, 9.509, 13.097], [2.541, 7.475, 13.263], [-0.106, 9.2, 16.883], [1.903, 3.441, 7.128], [8.995, 5.543, 11.901], [0.908, 4.65, 6.604], [1.13, 4.949, 11.7], [4.096, 0.269, 11.544], [0.64, 10.018, 6.622], [0.274, 8.526, 6.131], [4.538, 0.976, 7.29], [1.39, 1.183, 10.1], [1.712, 7.989, 5.493], [4.984, 1.678, 11.629], [5.252, 3.922, 10.918], [2.012, 6.523, 20.886], [9.679, 3.283, 18.299], [9.985, 3.028, 20.679], [5.844, 8.414, 19.023], [2.013, 10.024, 20.888], [4.404, 3.145, 18.608], [4.606, 6.474, 18.584], [2.976, 0.981, 10.484], [9.715, 6.568, 18.65], [7.923, 10.185, 17.29], [3.478, 10.022, 22.286], [6.143, 1.279, 21.184], [7.258, 3.03, 20.887], [4.73, 6.528, 20.702], [6.143, 8.277, 21.184], [8.852, 1.433, 18.786], [4.773, 1.276, 22.659], [3.238, 1.38, 18.888], [7.588, 4.779, 22.703], [9.54, 9.952, 18.601], [5.773, 4.663, 19.043], [5.526, 2.809, 16.88], [7.255, 10.029, 20.889], [9.541, 9.954, 14.873], [3.478, 3.022, 22.286], [8.735, 3.027, 22.267], [10.027, 8.278, 22.634], [7.587, 1.28, 22.702], [9.984, 6.527, 20.679], [3.477, 6.522, 22.284], [4.73, 10.028, 20.703], [6.04, 6.559, 17.164], [3.697, 9.962, 15.061], [2.33, 8.272, 22.702], [2.499, 10.213, 17.553], [2.33, 4.772, 22.702], [4.774, 8.274, 22.659], [0.898, 1.273, 21.167], [0.669, 4.7, 18.892], [1.826, 8.176, 17.478], [0.898, 4.772, 21.164], [4.11, 1.738, 15.256], [2.33, 1.272, 22.707], [4.464, 8.09, 12.547], [8.735, 6.526, 22.266], [1.902, 5.002, 17.129], [3.27, 4.749, 18.737], [10.028, 4.774, 22.635], [8.444, 8.122, 18.615], [10.026, 1.277, 22.634], [4.774, 4.776, 22.66], [2.452, 8.239, 15.456], [4.731, 3.029, 20.703], [5.855, 1.265, 19.003], [5.116, 9.688, 16.786], [4.39, 9.952, 18.657], [0.852, 0.992, 18.82], [2.013, 3.021, 20.888], [6.875, 8.346, 17.147], [0.898, 8.274, 21.164], [8.734, 10.027, 22.267], [7.218, 1.526, 17.478], [7.257, 6.528, 20.887], [0.524, 6.579, 17.135], [8.212, 3.123, 16.977], [7.588, 8.277, 22.701], [6.143, 4.778, 21.185], [9.983, 10.027, 20.679], [3.324, 8.273, 18.932], [3.023, 3.209, 16.78], [8.445, 8.088, 15.883], [9.429, 9.014, 15.864], [7.043, 4.796, 17.514], [2.401, 7.061, 14.698], [8.616, 4.971, 18.604], [4.903, 8.485, 14.361], [1.796, 0.212, 15.12], [7.914, 10.419, 12.573], [0.112, 6.89, 13.234], [3.037, 2.642, 15.548], [7.771, 10.87, 14.305], [2.125, 2.944, 14.608], [6.471, 1.257, 15.446], [5.398, 1.976, 15.78], [2.164, 5.829, 15.076], [0.55, 8.345, 19.116], [4.486, 2.948, 11.5], [2.114, 0.759, 18.379], [3.117, 6.596, 17.243]]}, "run_times": ["melt and quench of 2 cells with the learned potential PET-MAD, 64 runs (162 atoms): 2,270 to 5,914 s each on 4 vCPUs (AMD EPYC, Intel Xeon).", "r²SCAN relaxation, 128 runs (162 atoms): 100 to 643 s each on 16 vCPUs (AMD EPYC, Intel Xeon).", "HSE06 single point, 4 runs (162 atoms): 391 to 588 s each on 16 vCPUs (AMD EPYC)."]}